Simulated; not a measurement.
{"formula": "Na3GdI6", "space_group": "C2", "property": "magnetic ordering temperature, exchange couplings and magnons", "method": {"name": "r²SCAN+rVV10 fit to collinear orders' energies, with a classical Monte Carlo", "program": "The DFT code and UppASD 6.0.2", "known_error": "Our tests had too few crystals with such spins to give its error."}, "notes": ["These values belong to the calculated collinear order, which may well not be the real one, and another order would have others.", "The couplings are from the energies of collinear orders, with the relaxed crystal held. 14 runs were made, in cells of up to 40 atoms. The k-meshes have 9 to 18 points.", "The model leaves out anisotropy, which can hold a collinear order against a small gain.", "The Curie–Weiss temperature is much rougher than an ordering temperature, and can have the wrong sign where couplings compete.", "A coupling's neighbours are the number of such pairs that an atom of its first site has, on average.", "With the same couplings, quantum spins S would have mean-field and Curie–Weiss temperatures (S + 1)/S times as large as these classical ones.", "The model leaves out the spins' dipolar energy, which matters where they order at a few kelvin.", "The values leave out spin–orbit coupling.", "The remaining notes are on the crystal's structure and ground state.", "The gap of a halide in r²SCAN+rVV10 is typically 25 to 35% too narrow, by our tests.", "With spin–orbit coupling a gap in r²SCAN+rVV10 is usually too narrow, so it needn't be nearer the real one than the gap without.", "r²SCAN+rVV10 can choose the wrong magnetic order, or give one to a crystal that really has none."], "caution": "Some of these results are doubtful; see the notes after them.", "structure": {"cell": {"a": 7.767, "b": 13.395, "c": 7.705, "beta": 110}, "sites": [["Na", "2a", 0, 0, 0], ["Na", "2a", 0, 0.3352, 0], ["Na", "2b", 0, 0.8376, 0.5], ["Gd", "2a", 0, 0.6669, 0], ["I", "4c", 0.2395, 0.6677, 0.7562], ["I", "4c", 0.2445, 0.8277, 0.2482], ["I", "4c", 0.2447, 0.5069, 0.2476]], "relaxed_in": "r²SCAN+rVV10", "starting_structure": "a calculated one from the Materials Project"}, "values": {"curie_temperature_K": null, "mean_field_temperature_K": null, "curie_weiss_temperature_K": -0.23, "model_keeps_the_order": false, "magnon_bandwidth_meV": null, "mean_spins_with_what_they_induce_μB": {"Gd": 7.0}, "chief_couplings": [{"pair": "Gd–Gd", "distance_Å": 7.71, "neighbours": 2, "J_meV": -0.01}, {"pair": "Gd–Gd", "distance_Å": 7.74, "neighbours": 4, "J_meV": 0.0}, {"pair": "Gd–Gd", "distance_Å": 7.77, "neighbours": 2, "J_meV": 0.0}, {"pair": "Gd–Gd", "distance_Å": 8.87, "neighbours": 2, "J_meV": -0.01}]}, "ground_state": {"method": "r²SCAN+rVV10", "program": "dft", "energy_above_hull_meV_per_atom": 8, "magnetic_order": "ferromagnetic", "kind_of_order_is_decided_in_this_method": false}, "notes_on_the_results": {"notes": ["They are fitted to E = −Σ J e·e over pairs of unit vectors, so a positive J favours parallel spins. There are 4 couplings, out to 8.9 Å, which take in those of longer bonds. The fit misses the energies by 0.00 meV per spin, where those energies span 0.05 meV per spin. One of the orders lies 0.05 meV per spin below the calculated order.", "All of one atom's couplings add up to: Gd −0.06 meV.", "Cooled in UppASD, the model ends in another collinear order, 0.05 meV per spin below this order. In that state the Gd–Gd pairs at 7.74 Å that are parallel in this order have a mean cosine of −1.00, and the Gd–Gd pairs at 8.87 Å that are parallel in this order have a mean cosine of −1.00.", "In a classical Monte Carlo (UppASD) the cooled state orders at 0.12 K, against 0.18 K in mean field. Since that state isn't the collinear order that was calculated, neither of its temperatures is given as a value. The order's stiffness depends on distant couplings, which stand in for all longer ones, so the Monte Carlo's figure is rough.", "The remaining notes are on the crystal's structure and ground state.", "The magnetic order is undecided, since the lowest states are too close to rank with confidence. The spins lie 7.7 Å or more apart and hardly couple, so they would be paramagnetic at all but the lowest temperatures."]}, "run_times": {"this_property": ["r²SCAN+rVV10 single point, 14 runs (spin-polarised): from 10 s (20 atoms, 12 k-points) to 57 s (40 atoms, 9 k-points) on 16 vCPUs, summing to 5.2 min.", "UppASD, classical Heisenberg Monte Carlo temperature scan with the model's ground state (1 spin and 5 couplings per cell, supercells of some thousands of spins): 19 s on 16 vCPUs (Intel Xeon).", "Together these used 88 vCPU-minutes."]}}